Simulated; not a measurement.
{"formula": "K3ReTeO8", "space_group": "R3m", "property": "orbital make-up of the electronic states", "method": {"name": "r²SCAN, with Löwdin's projections of the states", "program": "our DFT code", "known_error": "In our tests on 61 crystals, our DFT code and VASP agreed within 0.05 eV on a centre and 1 point on a share nine times in ten, but another choice of orbitals often changes a share by 10 to 60% of itself, and typically moves a centre by 0.1 eV, or by 0.3 for an early metal's d and 0.7 for a metal's p."}, "notes": ["Our DFT code projects the states on free atoms' orbitals, made orthogonal by Löwdin's method, and our own script averages over energy, so counts and shares are approximate.", "A shell's centre is the mean energy of the middle 80% of its filled states, over all its element's atoms, and its marks are the means around their 10% and 90% points. Its count includes its share of the bonds, so a formally empty shell has one too.", "What a shell has below the lowest energy that is counted, as in the 2s bands of N, O and F, is left out, so its count can be short.", "Energies are from the valence-band top, and states are counted down to −12 eV, or −17 for K 3p and Te 5s. A shell may have gaps between its marks, so its centre is a mean and needn't be a level. Weight in a distant band can pull a mark far out, and the centre too.", "The shares of the highest filled and the lowest empty state are means over any states that are degenerate with them. Those within 0.3 eV can differ, since a flatter band nearby can outweigh that state.", "The rest of the states lies in shells that aren't named, such as most elements' outer s, or in no orbital, as between the atoms. Most metals' empty p shells aren't projected on, so their neighbours' counts and shares take in part of that weight.", "These states are calculated without spin–orbit coupling, which would split Re 5d and Te 5p.", "The remaining notes are on the crystal's structure and ground state.", "The gap in r²SCAN is typically 20 to 30% too narrow, by our tests."], "values": {"filled_shells": {"K 3p": {"electrons_per_atom": 6.0, "centre_eV": -11.04, "lower_mark_eV": -11.2, "upper_mark_eV": -10.9}, "Re 5d": {"electrons_per_atom": 3.9, "centre_eV": -5.11, "lower_mark_eV": -5.3, "upper_mark_eV": -5.0}, "Te 5s": {"electrons_per_atom": 0.7, "centre_eV": -7.47, "lower_mark_eV": -7.6, "upper_mark_eV": -7.4}, "Te 5p": {"electrons_per_atom": 1.4, "centre_eV": -3.54, "lower_mark_eV": -3.8, "upper_mark_eV": -2.8}, "O 2p": {"electrons_per_atom": 4.9, "centre_eV": -2.07, "lower_mark_eV": -5.0, "upper_mark_eV": -0.3}}, "shares_within_0.3_eV_of_the_valence_band_top_percent": {"O 2p": 98, "the rest": 2}, "shares_within_0.3_eV_of_the_conduction_band_bottom_percent": {"Re 5d": 48, "O 2p": 46, "the rest": 5}, "shares_of_the_highest_filled_state_percent": {"O 2p": 99, "the rest": 1}, "shares_of_the_lowest_empty_state_percent": {"Re 5d": 49, "O 2p": 45, "the rest": 7}}, "structure": {"cell": {"a": 6.074, "c": 21.297}, "sites": [["K", "3a", 0, 0, 0], ["K", "3a", 0, 0, 0.1884], ["K", "3a", 0, 0, 0.3922], ["Re", "3a", 0, 0, 0.5975], ["Te", "3a", 0, 0, 0.7897], ["O", "3a", 0, 0, 0.5165], ["O", "3a", 0, 0, 0.8754], ["O", "9b", 0.1623, 0.8377, 0.7602], ["O", "9b", 0.1781, 0.8219, 0.2911]], "relaxed_in": "r²SCAN", "starting_structure": "a calculated one, made by putting other elements into a structure from the Materials Project or the Crystallography Open Database and relaxing it with the learned potential PET-OMat"}, "ground_state": {"method": "r²SCAN", "program": "our DFT code", "energy_above_hull_meV_per_atom": 21, "magnetic_order": "none"}, "notes_on_the_results": {"notes": ["The highest energy at which K 3p holds most of the states is −10.80 eV, and the next band begins 3.15 eV above that."]}, "run_times": {"this_property": ["Our DFT code, r²SCAN single point with density of states (13 atoms, 5×5×5 k-mesh, 11×11×11 k-mesh for the density of states): 48 s on 16 vCPUs (Intel Xeon)."]}}